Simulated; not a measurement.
{"formula": "BaIrSn3", "space_group": "I4mm", "property": "Mössbauer parameters", "of": {"nucleus": "119Sn"}, "method": {"name": "r²SCAN", "program": "dft", "known_error": "In our tests its isomer shifts missed 27 measured ones by 0.12 mm/s on average, and its splittings were typically a quarter off, and too large for tin(II)."}, "notes": ["The parameters are for atoms at rest. Velocities are for the γ ray of 23.87 keV. The splitting has the sign of eQVzz, for the excited level's tabulated quadrupole moment Q of −132 mb (Stone, IAEA, INDC(NDS)-0833, 2021). A site's number counts its element's sites in the structure's order.", "The isomer shift is against CaSnO₃ or SnO₂, from the density at the nucleus by a straight line that is fitted to the measured shifts of 27 sites. How well it ranks similar crystals hasn't been tested.", "Spin–orbit coupling is left out, which can move the gradients at and beside Ir and Sn. In our tests it moved some heavy elements' by next to nothing, and Bi's in Bi₂Se₃ by over half."], "structure": {"cell": {"a": 4.892, "c": 11.143}, "sites": [["Ba", "2a", 0, 0, 0], ["Ir", "2a", 0, 0, 0.3438], ["Sn", "2a", 0, 0, 0.5754], ["Sn", "4b", 0, 0.5, 0.2494]], "relaxed_in": "r²SCAN", "starting_structure": "a calculated one, made by putting other elements into a structure from the Materials Project or the Crystallography Open Database and relaxing it with the learned potential PET-OMat"}, "values": {"sites": {"Sn1": {"isomer_shift_mm_per_s": 2.16, "quadrupole_splitting_mm_per_s": 1.25, "Vzz_1e21_V_per_m2": -15.0, "asymmetry": 0, "Vzz_axis": "along c (towards a neighbouring Ir)"}, "Sn2": {"isomer_shift_mm_per_s": 2.06, "quadrupole_splitting_mm_per_s": -2.2, "Vzz_1e21_V_per_m2": 26.3, "asymmetry": 0.23, "Vzz_axis": "at right angles to c"}}, "mean_isomer_shift_mm_per_s": 2.1}, "ground_state": {"method": "r²SCAN", "program": "dft", "energy_above_hull_meV_per_atom": 0, "magnetic_order": "none"}, "notes_on_the_results": {"notes": ["By Löwdin's projections, Sn1's valence shell holds 1.42 s and 2.62 p electrons, of which the p orbital along the axis of Vzz holds 0.94 electrons, and the two across it 0.84 each on average; Sn2's valence shell holds 1.44 s and 2.57 p electrons, of which the p orbital along the axis of Vzz holds 0.69 electrons, and the two across it 0.94 each on average. These counts move charge from anions to cations, so they compare only between sites with like neighbours, and to about 0.03 electron. In our tests such counts followed large changes of a gradient, but not always those of about 10%. In a few test crystals an s electron was worth about +3.6 mm/s of shift, and a p electron −0.4."]}, "run_times": {"this_property": ["r²SCAN single point with electric field gradients (5 atoms, 3,200 k-points): 17 s on 16 vCPUs (AMD EPYC).", "r²SCAN single point with electric field gradients (5 atoms, 1,600 k-points): 34 s on 4 vCPUs (AMD EPYC).", "r²SCAN single point (5 atoms, 600 k-points): 20 s on 4 vCPUs (AMD EPYC).", "Together these used 8.1 vCPU-minutes."]}}